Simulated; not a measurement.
{"film": "amorphous In–Ga–Zn oxide (In:Ga:Zn = 3:1:2)", "defect": "one added H", "method": "Plane-wave PAW DFT in our DFT code, at the one k-point (¼, ¼, ¼) and at the film's own fixed lattice. r²SCAN found the structures, with the middle of a smooth cutoff at 330 eV in the searches and then at 540 eV. HSE06, DD-PBE0 and HISS are single points at those structures, at 510 eV. DD-PBE0 has 1/ε∞ = 0.26 of exact exchange, by the film's calculated ε∞, and HISS is a double range-separated hybrid. An even number of electrons was relaxed without spin, and then tested for a lower magnetic state in r²SCAN, but in the hybrids only at saddles with a narrow gap. \"HSE06, relaxed\" is no single point, but has each structure converged again in HSE06. At each charge DFT relaxed starting structures about the site, and for a full shell that stayed there a learned potential proposed more. The lowest form at the site was taken, which needn't be the lowest in the cell. Where hops were searched, it then settled, step by step, into any lower minimum that it reaches with its electrons kept, either over less than 0.2 eV or, if that minimum is no hop away, by a way no higher than its lowest hop. Values are for the settled form unless they say otherwise. H was searched throughout one sphere, of radius 3.5 Å about an O, so its forms lie at different places. At +1 it's a hydroxyl. At −1 it was searched as H⁻ on metal, and separately as a hydroxyl beside two electrons that metals trap within 4.2 Å of the H, and a level takes the lower of those in each method unless it says otherwise. That second search mostly began by drawing two metals together as the O between them made way. It had no learned potential, hops or settling, so how fast its form arises is unknown, and charge 0 wasn't started from it. A formation energy has the Fermi level at the conduction edge, counts O from ½O₂ and H from ½H₂ at rest, and has Kumagai and Oba's correction for a charge's images. A level (q/q′) is the Fermi level at which those charges tie. Levels are counted from the same method's conduction edge in the perfect cell, with its atoms at rest, so a negative one is in the gap and a positive one in the band. A hop moves an O or H by over 1.5 Å to another site, or changes what an H is bonded to. It keeps any trapped electrons at every minimum and saddle on its way, and in r²SCAN has a barrier back of at least 0.15 eV. Its barrier is r²SCAN's highest saddle over the start, with no zero-point energy or correction for images. Where it has several, those within 0.1 eV of that one were tested too, and some lower ones, as where its prefactor is large. Its rate adds the waiting time over any of them that lengthens the wait by a quarter or more in some method. An untested one may still be the slowest. A rate is along that one way, and counts no time in any minimum but the start. A hop's end may fall further. A single hop may be undone, so these aren't the activation energies of diffusion. Rates are from harmonic transition-state theory with quantum modes and no thermal expansion, times Skodje and Truhlar's tunnelling factor for a parabolic barrier. A prefactor is one saddle's rate divided by exp(−barrier/kT), so it includes the zero-point energy, which the barrier leaves out. Every method's rate has r²SCAN's prefactor, in which any other mode within 15 cm⁻¹ of zero counts as 15. A site that has no such form, as one that traps nothing, has no value. A hop is a site's lowest of its sort in r²SCAN, even where the defect would sooner ionise. A site has no value where none of that sort was converged, and may have none where its search suggests a lower one, so those that have one needn't be typical. Nor has it one in a method in which the hop is shallow, with a filled level at its start or a counted saddle over the conduction edge or within 0.3 eV of it. Two sites of a cell that give the same values, as where they lead to one form, count once. Each quantity is over the sites that have it in all the methods shown, and a method that lacks over a fifth of its sites isn't shown. Sites are grouped by the metals about the vacant site, the hydroxyl's O or the hydride, and for a level about the O that was taken out.", "film's_making": "The film is modelled by 7 cubic, periodic and stoichiometric cells of 168 atoms, with no surface and no hydrogen of their own. A learned potential cooled each from a melt, at 10 K/ps from 1,900 to 700 K, at no pressure. 1 more of this film's cells was dropped for beginning to crystallise. r²SCAN relaxed the cells to zero pressure, though a cube keeps a shear stress of about 1 GPa, and aged them: it put a vacancy (neutral, and +2) or a proton at each O, or a hydride beside each metal atom, relaxed, undid that and relaxed again, and kept any form that was over 0.04 eV lower with no O–O or metal–metal bond. A wider search can still find lower ones. A sputtered or ALD film isn't made so, and its structure may differ.", "known_errors": {"levels": "At 34 sites r²SCAN's search was repeated with twice the effort and another seed. Of their 60 forms, 49 kept their energy within 0.05 eV. Seven came out lower, by up to 0.4 eV (about 30% of r²SCAN's gap), and four higher, by up to 0.75. Forms in five compositions were relaxed again in cells eight times as large, in r²SCAN at the lower cutoff and with no new search. Some bare vacancies then gave their electrons to the band, and fell by 0.4 to 1.5 eV (30% of r²SCAN's gap or more), so the small cell can hold forms that a film wouldn't. They were all three neutral ones whose filled level lay within 0.3 eV of the conduction edge, three of 13 from there to 0.7, and seven of nine at +1 within 0.6, but none of 13 deeper forms. With electrons kept at the defect, 39 levels moved by 0.05 eV (root mean square; 4% of that gap), and 81 formation energies by 0.06, but 20 others, in which more than five atoms move over 0.5 Å, by 0.18 (15%). At the same structures, 16 r²SCAN levels differed in VASP by 0.04 eV, and 40 formation energies by 0.07 (root mean squares; 3 and 5% of the gap). From each method's conduction edge, 29 levels lay on average 0.57 eV higher in r²SCAN than in the RPA with G₀W₀'s edge, and 0.40 higher in HSE06 (19 and 14% of G₀W₀'s gap). DD-PBE0's and HISS's differed from the RPA's by 2 and 5% of it (root mean squares), though their gaps are 17% wider. Those tests were made before the hydroxyl was searched at −1. With about twice the starts its energy stayed within 0.05 eV at 17 of 24 sites, fell at six, by up to 0.3 eV (about 25% of r²SCAN's gap), and rose at one, by 0.4. A site then also starts from the whole cell's other minima, which lowered about one in eight, by a median of 0.3 eV and up to 1.2. Others may be missed by as much. In cells eight times as large, 20 forms with two electrons trapped beside one H were relaxed again too. Five of the nine whose filled level lay over r²SCAN's conduction edge or within 0.3 eV of it gave them to the band, but none of 11 deeper ones. With their electrons kept, their levels moved by 0.05 eV (root mean square; 3% of r²SCAN's gap). With the hydroxyl, 13 r²SCAN levels differed in VASP by 0.02 eV (2% of the gap), and 11 lay on average 0.57 eV over the RPA's, HSE06's 0.36 over, DD-PBE0's 0.04 under and HISS's 0.06 over (19, 12, 1 and 2% of G₀W₀'s gap). The correction for images puts its whole charge at the H, which by a model of two point charges lowers its level by about 0.02 eV.", "hops": "At 34 sites r²SCAN's search was repeated with twice the effort and another seed. Of their 50 lowest barriers, 37 stayed within 0.05 eV. The rest moved by a median of 24%, and three several-fold, mostly as the defect began in another form. At the full cutoff and with opposite finite differences, 12 hops' r²SCAN prefactors moved by 0.08 of a decade (root mean square; 20%), but the harmonic approximation itself wasn't tested. Converged again in cells eight times as large, in r²SCAN at the lower cutoff, 61 barriers moved by 0.10 eV (root mean square; 12% of their mean), and most where the defect rearranges the film widely. Nine more had saddles whose filled level lay over r²SCAN's conduction edge or within 0.3 eV of it, and at least four of those ionised. Even with their electrons kept at the defect, the nine fell by 25% on average (17% in HSE06 at those structures), and two by over 75%. At the same structures, 31 r²SCAN barriers differed in VASP by 0.05 eV (root mean square; 6%). Against the RPA at the same structures, 36 barriers of defects with H were on average 12% lower in r²SCAN, and 7 to 8% in HSE06 and DD-PBE0, while HISS's scattered by 12%. For 24 of bare vacancies, the root mean square difference was 5% in HSE06 and DD-PBE0, 10% in r²SCAN and 14% in HISS. "}, "lab_check": {"levels": "We found no measured thermodynamic level or formation energy of this defect in an amorphous film, so those and their trends with composition are unchecked. r²SCAN and HSE06 make H a shallow donor in crystalline ZnO, In₂O₃ and β-Ga₂O₃, as H or muonium is observed to be, while DD-PBE0 and HISS put its (+1/−1) level 0.3 eV under β-Ga₂O₃'s conduction edge. In dense amorphous InGaZnO₄ each method makes the lowest H⁺ stabler than the lowest H⁻ up to the conduction edge, in all eight cells, and in HSE06 no neutral atom was stable at any of 58 sites, as measured carriers and muons imply. A hydroxyl beside two trapped electrons, which was searched after that check, is stabler than the cell's lowest H⁺ at the edge in one of them in DD-PBE0 and HISS, and in none in r²SCAN or HSE06. With no bar set, H⁻'s filled level there (at the 50 or so sites where it stood out from the valence band) was on average 27% shallower in HSE06 than a measured state that grows with H but may be OH's, and 3 to 6% deeper in HISS and DD-PBE0. Five of hydrogen's harmonic wavenumbers in crystalline ZnO and In₂O₃ were 5.3% from measured ones in r²SCAN (root mean square, with the stretches' anharmonicity taken out), which just misses our bar of 5%. HSE06's gap of amorphous InGaZnO₄ is 21% under measured ones, and DD-PBE0's and HISS's are 8 to 9% over.", "hops": "We found no measurement of single hops in a film, or of H⁻'s, so only H⁺'s long-range diffusion was tested. For H⁺ in crystalline In₂O₃, HSE06's diffusivity at 450 °C was 6 times the measured one, within our bar of 30 times, but its activation energy was 44% (0.21 eV) too high, which misses our bar of 25%. In amorphous InGaZnO₄, HSE06's diffusivity (a geometric mean of eight cells) was off from four measured ones by a factor of 12 (from the logarithms' root mean square), within the bar of 30, being about 12 times too low at 100 °C and 19 times too high at 400. Its activation energy was 54% (0.44 eV) over the slope through those four, which misses the bar of 25%, and the other methods' were 46 to 68% over. The search was widened after the first comparison, in which HSE06 had a factor of 14 and 61%. The four are from one study, by way of a later paper's figure, of films rich in H whose ratio we took to be 1:1:1, and don't lie on one line: deuterium's slope up to 200 °C is 0.89 eV, and H's from 300 °C is 1.29. In crystalline ZnO, where we set no bar as measured slopes disagree, HSE06's diffusivity at 300 °C was about 85 times two measured ones, which traps may lower. Models of films' anneals and transistors' drift that were built on like calculations have missed their tests against measurements."}, "density_g/cm³": 6.19, "sites": "28 in 7 cells, each chosen at random, apart from its cell's others", "of_which_are_in_a_lower_form_of_their_cell,_to_which_the_defect_led,_and_needn't_be_typical": 1, "mean_gap_eV": {"r²SCAN": 1.11, "HSE06": 2.19, "DD-PBE0": 2.98, "HISS": 3.1, "HSE06, relaxed": 2.24}, "sites_that_trap_no_further_electrons_in_r²SCAN,_which_alone_searched_them": 0, "other_sites_by_their_stable_charge_at_the_conduction_edge,_before_any_hop": {"r²SCAN": {"+1": 28}, "HSE06": {"+1": 28}, "DD-PBE0": {"+1": 28}, "HISS": {"+1": 28}, "HSE06, relaxed": {"+1": 24}}, "sites_whose_lowest_way_out_found_in_r²SCAN_is_to_ionise,_by_charge": {"−1": 12}, "the level (+1/−1) from the conduction edge, in eV": {"sites": 24, "mean": {"r²SCAN": 1.07, "HSE06": 0.92, "DD-PBE0": 0.59, "HISS": 0.61, "HSE06, relaxed": 0.88}, "standard_deviation": {"r²SCAN": 0.22, "HSE06": 0.23, "DD-PBE0": 0.23, "HISS": 0.23, "HSE06, relaxed": 0.23}, "least": {"r²SCAN": 0.7, "HSE06": 0.53, "DD-PBE0": 0.2, "HISS": 0.24, "HSE06, relaxed": 0.48}, "most": {"r²SCAN": 1.48, "HSE06": 1.39, "DD-PBE0": 1.06, "HISS": 1.13, "HSE06, relaxed": 1.34}, "note": "At 11 of those 24 sites it rests on a form that is shallow in r²SCAN, with a filled level over the conduction edge or within 0.3 eV of it, and half or more of such forms ionised in a larger cell."}, "the level (+1/−1) from the conduction edge once each charge has made the most downhill of its lowest few hops, if any, in eV": {"sites": 28, "mean": {"r²SCAN": 1.07, "HSE06": 0.92, "DD-PBE0": 0.58, "HISS": 0.61}, "standard_deviation": {"r²SCAN": 0.22, "HSE06": 0.23, "DD-PBE0": 0.22, "HISS": 0.22}, "least": {"r²SCAN": 0.7, "HSE06": 0.53, "DD-PBE0": 0.2, "HISS": 0.24}, "most": {"r²SCAN": 1.54, "HSE06": 1.41, "DD-PBE0": 1.07, "HISS": 1.13}, "note": "At 14 of those 28 sites it rests on a form that is shallow in r²SCAN, with a filled level over the conduction edge or within 0.3 eV of it, and half or more of such forms ionised in a larger cell."}, "the formation energy at charge +1, in eV": {"sites": 26, "mean": {"r²SCAN": -1.14, "HSE06": -0.99, "DD-PBE0": -0.66, "HISS": -0.66, "HSE06, relaxed": -0.95}, "standard_deviation": {"r²SCAN": 0.22, "HSE06": 0.22, "DD-PBE0": 0.22, "HISS": 0.24, "HSE06, relaxed": 0.21}, "least": {"r²SCAN": -1.53, "HSE06": -1.35, "DD-PBE0": -1.01, "HISS": -1.04, "HSE06, relaxed": -1.25}, "most": {"r²SCAN": -0.7, "HSE06": -0.6, "DD-PBE0": -0.27, "HISS": -0.28, "HSE06, relaxed": -0.57}, "HSE06's_mean_by_the_metals": {"In2": "-0.93 at 3 sites", "In2Zn": "-0.94 at 9 sites", "In3": "-0.99 at 6 sites"}}, "the formation energy at charge −1, in eV": {"sites": 26, "mean": {"r²SCAN": 1.02, "HSE06": 0.86, "DD-PBE0": 0.53, "HISS": 0.58, "HSE06, relaxed": 0.82}, "standard_deviation": {"r²SCAN": 0.43, "HSE06": 0.45, "DD-PBE0": 0.44, "HISS": 0.42, "HSE06, relaxed": 0.45}, "least": {"r²SCAN": 0.3, "HSE06": 0.08, "DD-PBE0": -0.23, "HISS": -0.13, "HSE06, relaxed": 0.05}, "most": {"r²SCAN": 1.89, "HSE06": 1.7, "DD-PBE0": 1.35, "HISS": 1.28, "HSE06, relaxed": 1.66}, "note": "At 12 of those 26 sites it rests on a form that is shallow in r²SCAN, with a filled level over the conduction edge or within 0.3 eV of it, and half or more of such forms ionised in a larger cell."}, "the highest filled Kohn–Sham level with over 8% on H, where that is near or over the valence edge, at charge −1, from the conduction edge, in eV": {"sites": 21, "mean": {"r²SCAN": -0.93, "HSE06": -1.82, "DD-PBE0": -2.59, "HISS": -2.61, "HSE06, relaxed": -1.88}, "standard_deviation": {"r²SCAN": 0.2, "HSE06": 0.2, "DD-PBE0": 0.2, "HISS": 0.21, "HSE06, relaxed": 0.2}, "least": {"r²SCAN": -1.22, "HSE06": -2.06, "DD-PBE0": -2.84, "HISS": -2.91, "HSE06, relaxed": -2.15}, "most": {"r²SCAN": -0.45, "HSE06": -1.26, "DD-PBE0": -2.02, "HISS": -1.96, "HSE06, relaxed": -1.34}, "HSE06's_mean_by_the_metals": {"In2": "-1.94 at 3 sites", "InZn": "-1.77 at 10 sites"}, "note": "It leaves out any site whose level is buried in the valence band in one of these methods, and so may be too shallow."}, "the trapped electrons' Kohn–Sham level, where it's the highest filled one, at charge −1, from the conduction edge, in eV": {"sites": 25, "mean": {"r²SCAN": -0.13, "HSE06": -0.63, "DD-PBE0": -1.34, "HISS": -1.08, "HSE06, relaxed": -0.8}, "standard_deviation": {"r²SCAN": 0.27, "HSE06": 0.36, "DD-PBE0": 0.39, "HISS": 0.46, "HSE06, relaxed": 0.29}, "least": {"r²SCAN": -0.58, "HSE06": -1.19, "DD-PBE0": -1.92, "HISS": -1.76, "HSE06, relaxed": -1.28}, "most": {"r²SCAN": 0.34, "HSE06": 0.03, "DD-PBE0": -0.62, "HISS": -0.2, "HSE06, relaxed": -0.21}, "note": "It leaves out any site whose level is buried in the valence band in one of these methods, and so may be too shallow. At 16 of those 25 sites it rests on a form that is shallow in r²SCAN, with a filled level over the conduction edge or within 0.3 eV of it, and half or more of such forms ionised in a larger cell."}, "the level (+1/−1) from the conduction edge with H⁻ alone at −1, in eV": {"sites": 24, "mean": {"r²SCAN": 1.28, "HSE06": 1.12, "DD-PBE0": 0.78, "HISS": 0.75, "HSE06, relaxed": 1.09}, "standard_deviation": {"r²SCAN": 0.21, "HSE06": 0.2, "DD-PBE0": 0.2, "HISS": 0.21, "HSE06, relaxed": 0.2}, "least": {"r²SCAN": 0.98, "HSE06": 0.84, "DD-PBE0": 0.5, "HISS": 0.45, "HSE06, relaxed": 0.81}, "most": {"r²SCAN": 1.69, "HSE06": 1.53, "DD-PBE0": 1.19, "HISS": 1.16, "HSE06, relaxed": 1.48}}, "the formation energy at charge −1 with H⁻ alone, in eV": {"sites": 26, "mean": {"r²SCAN": 1.4, "HSE06": 1.25, "DD-PBE0": 0.9, "HISS": 0.83, "HSE06, relaxed": 1.22}, "standard_deviation": {"r²SCAN": 0.34, "HSE06": 0.33, "DD-PBE0": 0.33, "HISS": 0.35, "HSE06, relaxed": 0.32}, "least": {"r²SCAN": 0.59, "HSE06": 0.48, "DD-PBE0": 0.13, "HISS": 0.02, "HSE06, relaxed": 0.48}, "most": {"r²SCAN": 2.05, "HSE06": 1.9, "DD-PBE0": 1.56, "HISS": 1.52, "HSE06, relaxed": 1.87}, "HSE06's_mean_by_the_metals": {"In": "1.21 at 3 sites", "In2": "0.99 at 3 sites", "InGa": "1.13 at 4 sites", "InZn": "1.30 at 10 sites"}}, "the energy at charge −1 of the hydroxyl beside trapped electrons, over H⁻'s, in eV": {"sites": 23, "mean": {"r²SCAN": -0.27, "HSE06": -0.29, "DD-PBE0": -0.26, "HISS": -0.07, "HSE06, relaxed": -0.3}, "standard_deviation": {"r²SCAN": 0.42, "HSE06": 0.42, "DD-PBE0": 0.42, "HISS": 0.45, "HSE06, relaxed": 0.42}, "least": {"r²SCAN": -1.15, "HSE06": -1.24, "DD-PBE0": -1.23, "HISS": -1.11, "HSE06, relaxed": -1.23}, "most": {"r²SCAN": 0.56, "HSE06": 0.41, "DD-PBE0": 0.45, "HISS": 0.74, "HSE06, relaxed": 0.37}, "note": "At 15 of those 23 sites it rests on a form that is shallow in r²SCAN, with a filled level over the conduction edge or within 0.3 eV of it, and half or more of such forms ionised in a larger cell."}, "the barrier of the lowest hop found at charge +1 (the proton moves to another O), in eV": {"sites": 25, "mean": {"r²SCAN": 0.66, "HSE06": 0.67, "DD-PBE0": 0.67, "HISS": 0.7, "HSE06, relaxed": 0.67}, "standard_deviation": {"r²SCAN": 0.25, "HSE06": 0.24, "DD-PBE0": 0.24, "HISS": 0.27, "HSE06, relaxed": 0.23}, "least": {"r²SCAN": 0.29, "HSE06": 0.32, "DD-PBE0": 0.33, "HISS": 0.25, "HSE06, relaxed": 0.32}, "most": {"r²SCAN": 1.32, "HSE06": 1.2, "DD-PBE0": 1.19, "HISS": 1.12, "HSE06, relaxed": 1.06}, "HSE06's_mean_by_the_metals": {"In2Zn": "0.71 at 9 sites", "In3": "0.63 at 6 sites"}}, "log10 of the rate per second of the lowest hop found at charge +1 (the proton moves to another O), at 100 °C": {"sites": 24, "mean": {"r²SCAN": 5.1, "HSE06": 4.9, "DD-PBE0": 4.9, "HISS": 4.4, "HSE06, relaxed": 4.9}, "standard_deviation": {"r²SCAN": 3.1, "HSE06": 3.1, "DD-PBE0": 3.1, "HISS": 3.4, "HSE06, relaxed": 3.1}}, "log10 of the rate per second of the lowest hop found at charge +1 (the proton moves to another O), at 250 °C": {"sites": 24, "mean": {"r²SCAN": 7.3, "HSE06": 7.2, "DD-PBE0": 7.2, "HISS": 6.8, "HSE06, relaxed": 7.1}, "standard_deviation": {"r²SCAN": 2.2, "HSE06": 2.3, "DD-PBE0": 2.3, "HISS": 2.4, "HSE06, relaxed": 2.3}}, "log10 of the rate per second of the lowest hop found at charge +1 (the proton moves to another O), at 400 °C": {"sites": 24, "mean": {"r²SCAN": 8.6, "HSE06": 8.5, "DD-PBE0": 8.4, "HISS": 8.1, "HSE06, relaxed": 8.4}, "standard_deviation": {"r²SCAN": 1.8, "HSE06": 1.8, "DD-PBE0": 1.8, "HISS": 1.9, "HSE06, relaxed": 1.8}}, "the barrier of the lowest hop found at charge −1 (H moves among the metals), in eV": {"sites": 22, "mean": {"r²SCAN": 0.83, "HSE06": 0.84, "DD-PBE0": 0.84, "HISS": 0.91, "HSE06, relaxed": 0.83}, "standard_deviation": {"r²SCAN": 0.42, "HSE06": 0.4, "DD-PBE0": 0.41, "HISS": 0.45, "HSE06, relaxed": 0.4}, "least": {"r²SCAN": 0.33, "HSE06": 0.35, "DD-PBE0": 0.35, "HISS": 0.35, "HSE06, relaxed": 0.35}, "most": {"r²SCAN": 1.82, "HSE06": 1.71, "DD-PBE0": 1.71, "HISS": 1.75, "HSE06, relaxed": 1.69}, "HSE06's_mean_by_the_metals": {"In": "0.57 at 3 sites", "In2": "1.14 at 3 sites", "InGa": "0.69 at 4 sites", "InZn": "0.81 at 6 sites"}, "note": "In r²SCAN the defect would probably ionise first at 9 of them."}, "log10 of the rate per second of the lowest hop found at charge −1 (H moves among the metals), at 100 °C": {"sites": 22, "mean": {"r²SCAN": 2.1, "HSE06": 2.0, "DD-PBE0": 1.9, "HISS": 1.0, "HSE06, relaxed": 2.0}, "standard_deviation": {"r²SCAN": 5.4, "HSE06": 5.1, "DD-PBE0": 5.1, "HISS": 5.5, "HSE06, relaxed": 5.0}}, "log10 of the rate per second of the lowest hop found at charge −1 (H moves among the metals), at 250 °C": {"sites": 22, "mean": {"r²SCAN": 5.3, "HSE06": 5.2, "DD-PBE0": 5.1, "HISS": 4.5, "HSE06, relaxed": 5.2}, "standard_deviation": {"r²SCAN": 3.8, "HSE06": 3.6, "DD-PBE0": 3.6, "HISS": 3.8, "HSE06, relaxed": 3.5}}, "log10 of the rate per second of the lowest hop found at charge −1 (H moves among the metals), at 400 °C": {"sites": 22, "mean": {"r²SCAN": 7.0, "HSE06": 6.9, "DD-PBE0": 6.9, "HISS": 6.4, "HSE06, relaxed": 7.0}, "standard_deviation": {"r²SCAN": 3.0, "HSE06": 2.7, "DD-PBE0": 2.8, "HISS": 2.9, "HSE06, relaxed": 2.7}}, "the barrier of the lowest hop found at charge −1 (from H on metal to a hydroxyl), in eV": {"sites": 8, "mean": {"HSE06": 1.27, "DD-PBE0": 1.3, "HISS": 1.49, "HSE06, relaxed": 1.26}, "standard_deviation": {"HSE06": 0.45, "DD-PBE0": 0.45, "HISS": 0.49, "HSE06, relaxed": 0.46}, "least": {"HSE06": 0.73, "DD-PBE0": 0.75, "HISS": 0.9, "HSE06, relaxed": 0.72}, "most": {"HSE06": 1.94, "DD-PBE0": 1.97, "HISS": 2.17, "HSE06, relaxed": 1.95}, "note": "In r²SCAN the defect would probably ionise first at 3 of them, and the hop is shallow at 6 of them, where a larger cell would probably lower its barrier."}, "log10 of the rate per second of the lowest hop found at charge −1 (from H on metal to a hydroxyl), at 100 °C": {"sites": 8, "mean": {"HSE06": -2.7, "DD-PBE0": -3.1, "HISS": -5.7, "HSE06, relaxed": -2.6}, "standard_deviation": {"HSE06": 6.1, "DD-PBE0": 6.2, "HISS": 6.6, "HSE06, relaxed": 6.2}}, "log10 of the rate per second of the lowest hop found at charge −1 (from H on metal to a hydroxyl), at 250 °C": {"sites": 8, "mean": {"HSE06": 1.8, "DD-PBE0": 1.6, "HISS": -0.3, "HSE06, relaxed": 1.9}, "standard_deviation": {"HSE06": 4.4, "DD-PBE0": 4.5, "HISS": 4.8, "HSE06, relaxed": 4.5}}, "log10 of the rate per second of the lowest hop found at charge −1 (from H on metal to a hydroxyl), at 400 °C": {"sites": 8, "mean": {"HSE06": 4.4, "DD-PBE0": 4.2, "HISS": 2.8, "HSE06, relaxed": 4.5}, "standard_deviation": {"HSE06": 3.5, "DD-PBE0": 3.5, "HISS": 3.7, "HSE06, relaxed": 3.5}}}